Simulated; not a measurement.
{"formula": "Bi3ScO6", "space_group": "R-3", "property": "point defect", "of": {"defect": "interstitial Bi"}, "method": {"name": "r²SCAN supercell at one k-point, searched from several starting structures in PBEsol, relaxed in VASP, given its energies by single points in our DFT code, corrected for its size, and set against HSE06's band edges", "program": "VASP 6.6.1 for the supercells' structures, with our DFT code for their energies, our DFT code for the band edges and the permittivity, and pydefect 0.10.1 for the correction", "known_error": "This sort of defect wasn't checked systematically, but donors' levels deeper than 0.1 eV were 0.4 eV from measured ones on average, and anion vacancies' 0.6 eV; formation energies were 0.5 eV off for Schottky and Frenkel pairs, nearly all in halides, and a like calculation of neutral oxygen vacancies was 0.8 eV off. All those tests but the oxygen vacancies' had VASP's energies for the supercells, and not our DFT code's. The cells weren't relaxed again in our DFT code, which would usually change the energies only slightly. A capture's relaxation and emission peak are more sensitive to that."}, "notes": ["Charges from +3 to −1 were calculated, in a supercell of 60 atoms whose images lie 10.2 Å apart. There, at one mean-value k-point, away from Γ, VASP relaxed 19 defect structures with PBEsol, and then, with r²SCAN, the best at each charge that the defect held. A relaxation stops, often at its first step in the second functional, once it is predicted to gain under 4 meV more in the first or 8 meV in the second, and that gain is counted. One that runs out of steps may have up to 50 meV left. The size correction (after Kumagai and Oba) uses a static permittivity of 19 to 36 by axis.", "Each charge's spin was chosen at a k-point that splits degenerate levels, and in PBEsol unless another came close there, so a higher one may be the true one. Only its likeliest places were calculated, so a lower one may have been missed. Only the nearest neighbours are listed, so longer bonds may be left out. In such a compound of Bi, HSE06's gap may be too wide as well as too narrow, and the levels' depths err with it. The edges' error also passes into the formation energies of charged states, and of those with a shallow or localised carrier.", "The remaining notes are on the crystal's structure and ground state.", "With spin–orbit coupling a gap in r²SCAN is usually too narrow, so it needn't be nearer the real one than the gap without."], "caution": "Some of these results are doubtful; see the notes after them.", "structure": {"cell": {"a": 10.219, "c": 10.647}, "sites": [["Bi", "18f", 0.0488, 0.2577, 0.2023], ["Sc", "3a", 0, 0, 0], ["Sc", "3b", 0, 0, 0.5], ["O", "18f", 0.0213, 0.1723, 0.8767], ["O", "18f", 0.0533, 0.1965, 0.3928]], "relaxed_in": "r²SCAN", "starting_structure": "a calculated one from the Alexandria database"}, "values": {"host_band_gap_eV": 3.46, "stable_charges": [3, 1, -1], "further_charges_may_be_stable": true, "transition_levels": [{"charges": "+3/+1", "above_valence_band_eV": 1.7, "below_conduction_band_eV": 1.77}, {"charges": "+1/-1", "above_valence_band_eV": 2.3, "below_conduction_band_eV": 1.16}], "formation_energy_with_fermi_level_at_valence_band_top_eV": {"+3": -2.28, "+2": -0.03, "+1": 1.11, "0": null, "-1": 5.72}, "formation_energy_with_fermi_level_in_mid_gap_eV": 2.85, "growth_for_these_energies": {"favours_the_defect": "most", "chemical_potentials_from_elements_at_0_K_eV": {"Bi": 0.0}, "in_equilibrium_with": ["the phases into which the crystal would decompose, in its place", "elemental Bi"]}, "opposite_growth": {"chemical_potentials_from_elements_at_0_K_eV": {"Bi": -1.56}, "in_equilibrium_with": ["the phases into which the crystal would decompose, in its place", "O₂ gas at 1000 K and 1 bar", "solid Bi₂O₃ from the Materials Project"], "adds_to_formation_energy_eV": 1.56}}, "ground_state": {"method": "r²SCAN", "program": "our DFT code", "energy_above_hull_meV_per_atom": 59, "magnetic_order": "none"}, "notes_on_the_results": {"notes": ["Aligned by the mean electrostatic potential, HSE06's valence-band top lies 0.45 eV below r²SCAN's, and its conduction-band bottom 0.22 eV above r²SCAN's, whose gap is 2.79 eV with the supercell's settings. These values leave out spin–orbit coupling, which narrows the ground state's gap by 0.24 eV. Unless it is said below, a deep level stays put while those edges move, so its depth changes by that edge's shift.", "The formation energies and levels are from single points in our DFT code with r²SCAN, at the same k-point, on the structures that VASP relaxed: the perfect cell's and the defect's at charges of +3, +2, +1, 0 and −1. The elements' energies are our DFT code's too, as the chemical potentials are. The structures, the spins, the orbitals that decide which states count and the relaxation that follows a capture are VASP's. So are r²SCAN's own gap and band edges above, and the energy by which the perfect crystal traps a carrier, which therefore compares only roughly with the energies here.", "The level (+3/+1) takes more than one electron at once (negative U), and there the charge +2 lies 0.55 eV higher. The level (+1/−1) takes more than one electron at once, but a charge between may be stable, so a negative U isn't shown.", "At a charge of +3, it has 4 O at 2.13 to 2.58 Å. At a charge of +1, it has 3 O at 2.20 to 2.29 Å, and one Bi atom has moved 1.5 Å away from it. At a charge of −1, it has 2 O at 2.22 to 2.46 Å, and 2 Bi atoms have moved 0.8 to 1.0 Å away from it.", "These energies put the crystal 59 meV per atom above its competing phases of other formulas, so it is taken as level with them, which narrows the chemical potentials' range or fixes them.", "At a charge of −1 at least one starting structure didn't settle, or rearranged the whole cell, and is left out. The search stops at a charge of +3, though the defect has more electrons to lose. So a level may be missing, and the formation energy too high where the Fermi level is low.", "O₂ is taken as no richer than at 1000 K and 1 bar, and all else is at 0 K. With the Fermi level near enough to the valence-band top its energy is below zero, so it would form until it had pushed the Fermi level back. No growth is in equilibrium with so unstable a crystal. Its own atoms' chemical potentials are on average 0.06 eV higher than those that are used, and one element's may be many times that, which would shift the formation energies, but not the levels.", "At some charges this defect may be lower with a carrier that traps itself beside it, since such a trap wasn't sought at every charge. So the values that this is likeliest to change aren't given, and the others are for the structures that were found.", "The remaining notes are on the crystal's structure and ground state.", "Without spin–orbit coupling, a wide gap in r²SCAN of an oxide of Bi is typically within about 10% of the measured edge of absorption."]}, "run_times": {"this_property": ["Our DFT code, r²SCAN single point (20 atoms, 54 k-points): 15 s on 4 vCPUs (Intel Xeon 6975P-C).", "Our DFT code, HSE06 single point with band energies (20 atoms, 54 k-points, bands at 1 k-point): 1.8 min on 16 vCPUs (AMD EPYC).", "Our DFT code, r²SCAN single point with band energies (20 atoms, 81 k-points, bands at 4 k-points): 17 s on 4 vCPUs (AMD EPYC).", "Our DFT code, r²SCAN DFPT Γ-point phonons, permittivity and Born charges with their ground state (20 atoms, 54 k-points, further k-points of its own for the field's response): 67 s on 16 vCPUs (AMD EPYC).", "pydefect, finite-size charge corrections, 22 runs: 2 to 3 s each on 4 vCPUs (AMD EPYC), summing to 54 s.", "Our DFT code, r²SCAN single point, 6 runs (1 k-point): from 22 s (61 atoms, charged cell) to 42 s (61 atoms, spin-polarised, charged cell) on 4 vCPUs (Intel Xeon), summing to 3.0 min.", "Its runs, timed or not, include those on the perfect crystal, and any on an element, but not those behind its hull of competing phases."]}}